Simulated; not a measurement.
{"formula": "Sc3ZrO6", "space_group": "P2_1/m", "property": "electric field gradients and quadrupole couplings", "method": {"name": "r²SCAN", "program": "dft", "known_error": "In our tests on 74 crystals, 83 quadrupole couplings of various elements lay typically 10% from the measured ones, and within 25% four times in five, though small ones can be far off."}, "notes": ["The gradients are for atoms at rest. Vzz is the tensor's principal value of largest size. A coupling is the size of eQVzz/h, for the isotope's tabulated quadrupole moment Q (Stone, IAEA, INDC(NDS)-0833, 2021). A site's number counts its element's sites in the structure's order."], "caution": "Some of these results are doubtful; see the notes after them.", "structure": {"cell": {"a": 8.507, "b": 3.117, "c": 8.731, "beta": 107.01}, "sites": [["Sc", "2e", 0.0669, 0.25, 0.169], ["Sc", "2e", 0.3308, 0.25, 0.9165], ["Sc", "2e", 0.8217, 0.25, 0.4909], ["Zr", "2e", 0.451, 0.25, 0.3085], ["O", "2e", 0.0319, 0.25, 0.3929], ["O", "2e", 0.097, 0.25, 0.9338], ["O", "2e", 0.3848, 0.25, 0.5347], ["O", "2e", 0.5789, 0.25, 0.9077], ["O", "2e", 0.6867, 0.25, 0.2468], ["O", "2e", 0.762, 0.25, 0.7239]], "relaxed_in": "r²SCAN", "starting_structure": "a calculated one from the Alexandria database"}, "values": {"sites": {"Sc1": {"Vzz_1e21_V_per_m2": 2.89, "asymmetry": 0.64, "Vzz_axis": "along a", "isotope": "45Sc", "quadrupole_coupling_size_MHz": 15.4, "highest_NQR_line_MHz": 3.15}, "Sc2": {"Vzz_1e21_V_per_m2": 2.4, "asymmetry": 0.88, "Vzz_axis": "at 77° to its shortest bond (to O)", "isotope": "45Sc", "quadrupole_coupling_size_MHz": 12.7, "highest_NQR_line_MHz": 2.5}, "Sc3": {"Vzz_1e21_V_per_m2": -3.12, "asymmetry": 0.16, "Vzz_axis": "at 50° to its shortest bond (to O)", "isotope": "45Sc", "quadrupole_coupling_size_MHz": 16.6, "highest_NQR_line_MHz": 3.55}, "Zr": {"Vzz_1e21_V_per_m2": 2.05, "asymmetry": 0.83, "isotope": "91Zr", "quadrupole_coupling_size_MHz": 8.73, "highest_NQR_line_MHz": 2.38}, "O1": {"Vzz_1e21_V_per_m2": 0.85, "asymmetry": 0.68, "isotope": "17O", "quadrupole_coupling_size_MHz": 0.524, "highest_NQR_line_MHz": 0.146}, "O2": {"Vzz_1e21_V_per_m2": -0.74, "asymmetry": 0.89, "isotope": "17O", "quadrupole_coupling_size_MHz": 0.46, "highest_NQR_line_MHz": 0.124}, "O3": {"Vzz_1e21_V_per_m2": -1.91, "asymmetry": 0.29, "isotope": "17O", "quadrupole_coupling_size_MHz": 1.18, "highest_NQR_line_MHz": 0.35}, "O4": {"Vzz_1e21_V_per_m2": -4.23, "asymmetry": 0.15, "isotope": "17O", "quadrupole_coupling_size_MHz": 2.62, "highest_NQR_line_MHz": 0.783}, "O5": {"Vzz_1e21_V_per_m2": 1.3, "asymmetry": 0.8, "isotope": "17O", "quadrupole_coupling_size_MHz": 0.804, "highest_NQR_line_MHz": 0.22}, "O6": {"Vzz_1e21_V_per_m2": -3.14, "asymmetry": 0.14, "isotope": "17O", "quadrupole_coupling_size_MHz": 1.94, "highest_NQR_line_MHz": 0.58}}}, "ground_state": {"method": "r²SCAN", "program": "dft", "energy_above_hull_meV_per_atom": 70, "magnetic_order": "none"}, "notes_on_the_results": {"notes": ["At Zr, O1, O2, O3, O4, O5 and O6, a coarser mesh of k-points may change the gradient by up to a quarter, or by 0.04 × 10²¹ V/m² where it is small.", "Where the asymmetry is near 1, Vzz's sign and axis say little."]}, "run_times": {"this_property": ["r²SCAN single point with electric field gradients, 2 runs (20 atoms): 13 s (400 k-points) and 23 s (880 k-points) on 16 vCPUs (AMD EPYC)."]}}